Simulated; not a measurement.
{"material": "amorphous Si₅₈N₂₉C₈H₅ at 2.353 g/cm³", "nominal_atomic_percent": {"C": 8.0, "H": 5.0, "N": 29.0, "Si": 58.0}, "how_its_cells_were_made": "Learned potentials (NEPs) cooled 6 melts of about 100 atoms (starting temperature 3200 to 3900 K) at 7.1 to 31 K/ps, at the stated density. Of several coolings of each, the amorphous one of lowest energy was annealed by the learned potential PET-MAD. The amorphous ones were 1 from NEP89 and 5 from the NEP fitted to PBEsol. VASP, in r²SCAN+rVV10 without spin, then relaxed each glass's atoms at 0 K. Springs hindered gas molecules from forming while it was hot. The density is an input. So fast a quench leaves far more dangling bonds than a real film has, and the composition may really crystallise or unmix.", "cell": "Number 6 of 6. One cell's values scatter about the glass's.", "atoms_in_the_cell": {"C": 8, "H": 5, "N": 29, "Si": 58}, "structure": {"method": "A learned potential's quench, last relaxed in r²SCAN+rVV10 by our DFT code.", "cubic_cell_side_angstrom": 11.466, "positions_angstrom": {"C": [[2.13, 2.9, 3.73], [8.75, 2.13, 8.78], [0.06, 1.3, 7.99], [9.4, 11.4, 11.33], [2.19, 2.02, 10.21], [4.04, 2.05, 1.23], [5.22, 10.5, 7.69], [4.58, 4.4, 10.91]], "H": [[8.48, 9.34, 1.45], [10.57, 8.82, 10.64], [11.07, 1.16, 1.65], [9.76, 11.22, 6.32], [0.51, 6.56, 8.77]], "N": [[2.74, 11.27, 0.72], [6.42, 3.99, 1.81], [3.44, 9.66, 9.99], [3.51, 0.1, 3.59], [1.14, 3.57, 1.04], [8.03, 8.8, 10.41], [3.43, 4.68, 2.25], [1.8, 4.48, 9.83], [4.58, 0.6, 10.13], [6.45, 3.99, 8.71], [1.74, 3.33, 6.78], [6.61, 2.2, 11.02], [8.43, 4.26, 10.76], [7.2, 11.46, 9.41], [10.63, 3.92, 3.19], [9.88, 10.72, 8.89], [5.36, 6.56, 1.49], [10.9, 3.16, 10.23], [4.54, 1.78, 5.11], [11.15, 1.97, 5.2], [6.6, 10.84, 0.42], [10.58, 4.16, 7.33], [3.03, 9.37, 6.2], [0.47, 10.01, 7.04], [1.93, 0.64, 5.73], [0.88, 10.85, 10.27], [6.76, 6.43, 9.94], [1.82, 8.52, 0.38], [2.58, 11.44, 8.19]], "Si": [[10.69, 11.17, 7.46], [4.58, 8.49, 10.6], [9.34, 7.72, 10.01], [6.19, 0.54, 10.66], [2.73, 7.18, 11.06], [5.49, 3.12, 0.58], [0.9, 1.82, 6.45], [9.4, 2.02, 5.13], [5.79, 10.35, 1.89], [3.41, 3.8, 7.21], [3.98, 5.59, 0.9], [2.61, 3.17, 1.94], [3.68, 6.08, 7.82], [0.45, 6.84, 2.94], [4.77, 8.23, 1.53], [10.47, 2.83, 8.55], [8.83, 0.45, 9.6], [11.29, 4.62, 1.73], [7.5, 3.12, 9.81], [3.9, 0.21, 1.96], [9.48, 7.43, 7.51], [4.04, 10.91, 8.93], [6.84, 5.69, 1.73], [3.25, 3.53, 9.6], [5.07, 3.42, 5.39], [5.01, 0.17, 4.62], [9.17, 5.03, 6.56], [1.04, 3.31, 10.8], [0.27, 8.32, 7.09], [2.31, 7.88, 1.94], [1.84, 6.08, 9.28], [2.51, 7.72, 6.42], [7.0, 10.72, 3.84], [2.08, 10.7, 6.72], [6.9, 3.85, 6.98], [2.9, 1.41, 4.53], [4.75, 9.83, 6.09], [5.52, 5.27, 9.46], [2.19, 10.04, 11.13], [8.05, 5.92, 11.02], [9.64, 1.28, 1.22], [7.0, 3.28, 3.38], [6.51, 8.53, 5.04], [1.4, 0.73, 9.16], [10.71, 10.49, 10.39], [7.52, 8.77, 7.24], [0.55, 4.52, 6.26], [7.96, 1.71, 7.02], [3.36, 1.15, 11.24], [6.65, 8.16, 9.48], [6.92, 11.01, 7.76], [1.71, 6.14, 4.88], [8.27, 1.18, 3.21], [3.28, 4.5, 4.02], [9.12, 4.23, 4.18], [9.81, 3.51, 0.09], [8.1, 10.04, 0.19], [0.35, 3.31, 4.29]]}}, "density": {"method": "It's an input.", "g_per_cm3": 2.35}, "pressure": {"method": "The static pressure at that density, in r²SCAN+rVV10 by our DFT code.", "known_error": "It was within 1.5 GPa of VASP's in 19 films. It depends on the quench, and isn't a prediction of a deposited film's stress.", "gpa": -1.9}, "thermal_conductivity": {"method": "Calculated by the harmonic theory of Allen and Feldman, in r²SCAN+rVV10 without spin, by our plane-wave PAW DFT code. That relaxed the cell's atoms again at its volume, to 0.003 eV/Å, and found its force constants by perturbation theory, at 500 eV and the k-point (¼, ¼, ¼). They were interpolated to 4×4×4 wavevectors. The long-ranged forces of the Born charges are left out in this cell, where the filled and empty levels at that k-point, which may be a defect's, lie within 0.5 eV, and the levels there are smeared by 0.05 eV. A mode's diffusivity sums its couplings to the others by the heat flux, and we gave that sum's delta function a Gaussian's standard deviation of 1.4 meV, which is four spacings of the lower half of the modes. The modes have Bose–Einstein statistics, and the structure is frozen at every temperature. Anharmonicity, the long free paths of sound waves, any electrons' heat and a film's interfaces are left out.", "known_error": "It failed its check, and can read far too low. For 17 films of silicon nitride, silicon and carbon at room temperature, it gave a median 0.7 of the measured value, and 0.4 to 1.0 for eight in ten. It told them apart no better than one constant does. Hydrogenated silicon came out at a third of the measured value, and a bulk diamond-like carbon at under a tenth. Three carbon films read 0.8 to 1.5 at room temperature, and 0.4 to 0.9 at 100 K.", "cautions": ["Some of these results are doubtful; see the notes after them."], "at_300_k_w_per_m_k": 0.74, "along_x_y_and_z_at_300_k_w_per_m_k": [0.792, 0.719, 0.708], "by_temperature_w_per_m_k": {"100 K": 0.363, "150 K": 0.523, "200 K": 0.627, "250 K": 0.694, "300 K": 0.74, "400 K": 0.795, "500 K": 0.825, "600 K": 0.844}, "notes_on_the_results": {"cautions": ["In this cell, halving or doubling the Gaussian changes the value at 100 K by 11%."]}}, "run_times": ["r²SCAN+rVV10 relaxation, perturbation theory and Allen–Feldman sums in our DFT code (100 atoms): 541 s on 16 vCPUs (AMD EPYC)."]}